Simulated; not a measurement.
{"formula": "Ag3Au4", "space_group": "Immm", "property": "relaxed structure and formation energy", "method": {"name": "r²SCAN", "program": "dft", "known_error": "On alloys and other crystals with few anions or none in our tests, it missed measured formation enthalpies by 0.05 eV per atom and volumes by 1.5% on average. Its competing phases and elements may have used any of our builds. Put on one zero, their energies agreed within 0.13 meV per atom in nine of ten, but about one magnetic run in fifty ended in another state."}, "notes": ["A learned potential took the relaxation's first steps, and DFT finished it. No distortion of lower symmetry was looked for, except any that an order of spins or orbitals brings, so the crystal may be unstable against one.", "The values with spin–orbit coupling rest on a further run, with no atom moved. All the others leave it out.", "The hull is built from a list of measured and predicted phases of these elements, in the same method. Most of those were relaxed by a learned potential and then loosely by DFT, which in a few left the potential's cell as it was.", "In our tests the cohesive energies of 22 transition metals missed by 0.4 eV per atom on average, and a compound carries its elements' errors in proportion.", "The states at the Fermi level are averaged over about 0.1 eV.", "A label such as Ag1 counts that element's sites, in the structure's order.", "The formation energy is relative to fcc Ag and fcc Au.", "Our list of phases has no other structure of this formula, so none was compared."], "structure": {"cell": {"a": 2.885, "b": 4.157, "c": 20.311}, "sites": [["Ag", "2a", 0, 0, 0], ["Ag", "4i", 0, 0, 0.1428], ["Au", "4i", 0, 0, 0.2863], ["Au", "4i", 0, 0, 0.4288]], "relaxed_in": "r²SCAN", "before_relaxation": {"source": "a calculated one from the Alexandria database", "space_group": "Immm", "cell": {"a": 2.92, "b": 4.197, "c": 20.488}, "sites": [["Ag", "2a", 0, 0, 0], ["Ag", "4i", 0, 0, 0.1428], ["Au", "4i", 0, 0, 0.2861], ["Au", "4i", 0, 0, 0.4288]]}}, "values": {"formation_energy_eV_per_atom": -0.072, "energy_above_hull_meV_per_atom": 1, "cohesive_energy_eV_per_atom": 3.26, "band_gap_eV": 0.0, "states_at_fermi_level_per_eV_per_atom": 0.25, "unenhanced_sommerfeld_coefficient_mJ_per_K2_per_mol_of_atoms": 0.58, "density_g_per_cm3": 15.15, "volume_Å3_per_atom": 17.4, "magnetic_order": "none", "formation_energy_with_spin_orbit_eV_per_atom": -0.07, "band_gap_with_spin_orbit_eV": 0.0, "states_at_fermi_level_with_spin_orbit_per_eV_per_atom": 0.26, "dimensions_of_bonding": 3, "is_polar": false, "nearest_neighbours_Å": {"Ag–Ag": 2.89, "Au–Au": 2.89}, "neighbours": {"Ag1": "4 Ag (2 at 2.89 and 2 at 2.90 Å) and 8 Au at 2.91 Å [cuboctahedron]", "Ag2": "3 Ag (2 at 2.89 and 1 at 2.90 Å) and 9 Au (5 at 2.91 and 4 at 2.92 Å) [cuboctahedron]", "Au1": "7 Au (2 at 2.89, 1 at 2.90 and 4 at 2.93 Å) and 5 Ag at 2.91 Å [cuboctahedron]", "Au2": "4 Au (3 at 2.89 and 1 at 2.90 Å) and 8 Ag (4 at 2.91 and 4 at 2.92 Å) [cuboctahedron]"}, "lowest_mixture_of_other_formulas": [{"formula": "Ag2Au3", "space_group": "P4/m", "share_of_atoms": 0.714, "formation_energy_eV_per_atom": -0.071, "structure_is_from": "OQMD"}, {"formula": "AgAu", "space_group": "P4/mmm", "share_of_atoms": 0.286, "formation_energy_eV_per_atom": -0.079, "structure_is_by_analogy": true}], "energy_above_that_mixture_meV_per_atom": 1}, "notes_on_the_results": {"notes": ["The relaxed crystal is itself among the listed phases, one from Alexandria.", "No lower state came from starting with parallel spins."]}, "run_times": {"relaxation_and_ground_state": ["The learned potential PET-MAD, first guess at the structure, which DFT may not use (7 atoms): 12 s on 4 vCPUs (Intel Xeon).", "r²SCAN single point, 5 runs (7 atoms): from 8 s (80 k-points, spin-polarised) to 18 s (784 k-points) on 4 vCPUs, summing to 62 s.", "r²SCAN relaxation, 2 runs (7 atoms): 11 s (405 k-points, 6 steps) and 15 s (784 k-points, 5 steps) on 16 vCPUs (AMD EPYC).", "r²SCAN single point with band energies (7 atoms, 384 k-points, bands at 370 k-points): 10 s on 16 vCPUs (AMD EPYC).", "r²SCAN single point with density of states (7 atoms, 200 k-points, 1,600-point k-mesh for the density of states): 12 s on 4 vCPUs (AMD EPYC 9R45).", "r²SCAN+SOC single point with density of states (7 atoms, 200 k-points, 1,600-point k-mesh for the density of states): 35 s on 16 vCPUs (Intel Xeon).", "Together these used 25 vCPU-minutes."]}}